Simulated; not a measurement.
{"formula": "Ca4Al6O12(SO4)", "space_group": "I-4", "property": "Bader charges", "method": {"name": "r²SCAN, with Bader's analysis of the density", "program": "our DFT code", "known_error": "In our tests on over 100 crystals, our DFT code's and VASP's mean charges of an element differed by 0.01 e in the median, and by about 0.3 e at most, in perchlorates, where our DFT code's match a calculation with all the electrons."}, "notes": ["Sites are numbered by element in the order of the structure's list, and are given only where an element's atoms differ by 0.05 e or more.", "A Bader charge is not an oxidation state: in a salt it's usually smaller, and in an alloy it also counts how the atoms share the space.", "Our own script averages the atoms' charges, and gives any maximum of the density on a bond between two like atoms of a non-metal or metalloid to those atoms.", "The remaining notes are on the crystal's structure and ground state.", "The gap in r²SCAN is typically 20 to 30% too narrow, by our tests."], "values": {"mean_charges_e": {"Ca": 1.65, "Al": 2.57, "S": 4.09, "O": -1.63}, "charges_of_unlike_sites_e": {"O1": -1.46, "O2": -1.68, "O3": -1.69, "O4": -1.69}, "mean_basin_volumes_Å3": {"Ca": 13.5, "Al": 3.5, "S": 3.6, "O": 19.7}}, "structure": {"cell": {"a": 9.232, "c": 9.31}, "sites": [["Ca", "8g", 0.2032, 0.2689, 0.0317], ["Al", "2a", 0, 0, 0], ["Al", "2b", 0, 0, 0.5], ["Al", "8g", 0.0131, 0.2489, 0.7458], ["S", "2c", 0, 0.5, 0.25], ["O", "8g", 0.0156, 0.3697, 0.1585], ["O", "8g", 0.0283, 0.841, 0.9057], ["O", "8g", 0.0701, 0.1474, 0.5978], ["O", "8g", 0.1477, 0.663, 0.7008]], "relaxed_in": "r²SCAN", "starting_structure": "a calculated one from the Alexandria database"}, "ground_state": {"method": "r²SCAN", "program": "our DFT code", "energy_above_hull_meV_per_atom": 18, "magnetic_order": "none"}, "notes_on_the_results": {"notes": ["The remaining notes are on the crystal's structure and ground state.", "Another structure of this formula, one from the Materials Project in space group Aem2, lies 8 meV per atom below the crystal."]}, "run_times": {"this_property": ["Our DFT code, r²SCAN single point with Bader charges (27 atoms, 96 k-points): 16 s on 16 vCPUs (AMD EPYC)."]}}